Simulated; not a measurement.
{"formula": "SnSO4", "space_group": "Pnma", "property": "point defect", "of": {"defect": "O vacancy", "site": ["O", "8d", 0.1002, 0.0229, 0.7963]}, "method": {"name": "r²SCAN+rVV10 supercell at one k-point, searched from several starting structures in PBEsol, corrected for its size, and set against HSE06's band edges", "program": "VASP 6.6.1, with our DFT code for the band edges and the permittivity, and pydefect 0.10.1 for the correction", "known_error": "Seven anion vacancies' levels were 0.6 eV from measured ones on average; formation energies were 0.5 eV off for Schottky and Frenkel pairs, nearly all in halides, and a like calculation of neutral oxygen vacancies was 0.8 eV off."}, "notes": ["Only the nearest neighbours are listed, so longer bonds may be left out.", "The remaining notes are on the crystal's structure and ground state.", "The gap in r²SCAN+rVV10 is typically 20 to 30% too narrow, by our tests."], "caution": "Some of these results are doubtful; see the notes after them.", "structure": {"cell": {"a": 8.75, "b": 5.339, "c": 7.093}, "sites": [["Sn", "4c", 0.2153, 0.25, 0.2167], ["S", "4c", 0.0775, 0.25, 0.6767], ["O", "4c", 0.2014, 0.25, 0.5317], ["O", "4c", 0.4244, 0.25, 0.9036], ["O", "8d", 0.1002, 0.0229, 0.7963]], "relaxed_in": "r²SCAN+rVV10", "starting_structure": "a calculated one from the Materials Project"}, "values": {"stable_charges": null, "transition_levels": null, "formation_energy_with_fermi_level_at_valence_band_top_eV": null, "formation_energy_with_fermi_level_in_mid_gap_eV": null}, "ground_state": {"method": "r²SCAN+rVV10", "program": "our DFT code", "energy_above_hull_meV_per_atom": 54, "magnetic_order": "none"}, "notes_on_the_results": {"notes": ["Charges from +2 to −4 were calculated, in a supercell of 96 atoms whose images lie 11.3 Å apart. There, at one mean-value k-point, away from Γ, VASP relaxed 14 defect structures with PBEsol, and then, with r²SCAN+rVV10, the best at each charge that the defect held. A relaxation stops, often at its first step in the second functional, once it is predicted to gain under 4 meV more in the first or 8 meV in the second, and that gain is counted. One that runs out of steps may have up to 50 meV left. The size correction (after Kumagai and Oba) uses a static permittivity of 11.1 to 19.0 by axis. Of two sites it is on the one that is lowest at a charge of +2, by 1.25 eV in PBEsol. Its other charges were started only there, and on another site its levels may differ. Of the four sites that O has, only three were calculated.", "The band edges are HSE06's, by our DFT code, 5.3 eV apart. Aligned by the mean electrostatic potential, HSE06's valence-band top lies 0.45 eV below r²SCAN+rVV10's, and its conduction-band bottom 0.37 eV above r²SCAN+rVV10's, whose gap is 4.44 eV with the supercell's settings. These values leave out spin–orbit coupling, which narrows the ground state's gap by 0.04 eV. Unless it is said below, a deep level stays put while those edges move, so its depth changes by that edge's shift.", "The defect's levels aren't settled, since at a charge of −4 the whole cell rearranged. Started from the same rearrangement, the perfect supercell gains nothing that matters in PBEsol, so the rearrangement is the defect's own, and reaches too far for this cell.", "The study goes on without counting those runs of the defect, so none of the numbers below is settled. That leaves no calculated state at a charge of −4, though one there may be stable. It may lie far lower, so any formation energy below may be far too high, and any charge beyond those that were calculated is a guess. As the Fermi level rises through the gap, the defect's charge goes from +2 to 0, then −2, then −3. (+2/0) lies 1.35 eV above the valence-band top and 3.92 eV below the conduction-band bottom. It takes more than one electron at once (negative U), and there the charge +1 lies 0.36 eV higher. (0/−2) lies 3.08 eV above the valence-band top and 2.19 eV below the conduction-band bottom. It takes more than one electron at once (negative U), and there the charge −1 lies 0.56 eV higher. (−2/−3) lies 3.98 eV above the valence-band top and 1.29 eV below the conduction-band bottom.", "At a charge of +2, one S atom nearby moves 1.0 Å away from the site, and then has 4 O at 1.44 to 1.71 Å. At a charge of 0, its nearest S (at first 1.49 Å away) moves about 0.2 Å inwards. At a charge of −2, its nearest S (at first 1.49 Å away) moves about 0.05 Å inwards. At a charge of −3, with one unpaired electron and 66% of the atoms' spin on one S and one O, one S atom nearby moves 1.1 Å, and then has 1 O at 1.58 Å.", "Formation energy, not settled: 1.18 eV with the Fermi level in mid-gap (−1.52 eV at the valence-band top and −4.49 eV at the conduction-band bottom), under the conditions of growth that favour the defect most, with a chemical potential, counted from the element at 0 K, of −1.78 eV for O, in equilibrium with elemental S, solid SnO₂ from the Materials Project and solid Sn(SO₄)₂ from the Materials Project. Where the energy is below zero, the defect would form until it had moved the Fermi level. These energies put the crystal 54 meV per atom above its competing phases of other formulas, so it is taken as level with them, which narrows the chemical potentials' range or fixes them.", "At a charge of +2 the defect can capture an electron from the conduction-band bottom, which frees 3.56 eV. Its luminescence isn't settled, since its levels aren't, so these numbers are only for information. The atoms then move, by 11.2 amu^½ Å in mass-weighted distance, and give 3.14 eV to phonons, so the emission peaks at 0.42 eV. Of that relaxation, 0.30 eV is the correction for the cell's size, mostly for the ions' polarisation beyond it. The motion and its forces are only those within the cell. By the forces that set off that motion, the phonons' mean energy is 13 meV, and so the Huang–Rhys factor is 242. That makes the band 0.48 eV wide at half its height in the cold, and 0.96 eV at 300 K. The two states' parabolas cross 0.01 eV up, which is the classical barrier to capture without light. Any error in HSE06's gap passes into these energies. This capture is at the level (+2/+1), 1.71 eV above the valence-band top and 3.56 eV below the conduction-band bottom. That isn't among the levels above, since the state at a charge of +1 misses being stable by 0.36 eV where it comes nearest. In that state, with one unpaired electron and 92% of the atoms' spin on one S and three O, its nearest S (at first 1.49 Å away) moves by under 0.05 Å on average.", "At a charge of −4 at least one starting structure didn't settle, or rearranged the whole cell, and is left out. It didn't settle on every site, so a lower one may have been missed. At a charge of −3 the defect has more electrons than its kind usually holds. The extra electrons may be trapped on the host's atoms beside it, and no run shows whether they would be lower if trapped far away.", "These further numbers aren't settled. A state at a charge of −4 isn't counted, since the whole cell rearranged. If it is counted, then by r²SCAN+rVV10's own states, at +2, +1, 0, −1, −2, −3 and −4, (−2/−4) lies 1.76 eV below the conduction-band bottom.", "The remaining notes are on the crystal's structure and ground state.", "The crystal's relaxation began in space group P2_1/c with 24 atoms in the primitive cell, and ended within 0.03 Å of the higher symmetry of space group Pnma."]}, "run_times": {"this_property": ["Our DFT code, r²SCAN single point (24 atoms, 36 k-points): 13 s on 4 vCPUs (AMD EPYC).", "Our DFT code, r²SCAN single point (24 atoms, 120 k-points): 11 s on 16 vCPUs (AMD EPYC).", "Our DFT code, r²SCAN single point with band energies, 2 runs (24 atoms, 36 k-points): 8 s (bands at 32 k-points) and 13 s (bands at 75 k-points) on 16 vCPUs (AMD EPYC).", "Our DFT code, HSE06 single point with band energies (24 atoms, 24 k-points, bands at 2 k-points): 88 s on 16 vCPUs (AMD EPYC).", "Our DFT code, r²SCAN single point with band energies (24 atoms, 72 k-points, bands at 4 k-points): 9 s on 16 vCPUs (AMD EPYC).", "Our DFT code, r²SCAN DFPT Γ-point phonons, permittivity and Born charges with their ground state (24 atoms, 36 k-points, further k-points of its own for the field's response): 69 s on 16 vCPUs (AMD EPYC).", "pydefect, finite-size charge corrections, 22 runs: 2 to 3 s each on 4 vCPUs (AMD EPYC), summing to 50 s.", "Its runs, timed or not, include those on the perfect crystal, and any on an element, but not those behind its hull of competing phases."]}}